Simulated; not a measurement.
{"formula": "CuAuZn4", "space_group": "C2/m", "property": "electric field gradients and quadrupole couplings", "method": {"name": "r²SCAN", "program": "dft", "known_error": "These runs use's own PAW data, which differ from the ground state's."}, "notes": ["The gradients are for atoms at rest. Vzz is the tensor's principal value of largest size. A coupling is the size of eQVzz/h, for the isotope's tabulated quadrupole moment Q (Stone, IAEA, INDC(NDS)-0833, 2021).", "Spin–orbit coupling is left out, which can move the gradients at and beside Au. In our tests it moved some heavy elements' by next to nothing, and Bi's in Bi₂Se₃ by over half."], "caution": "Some of these results are doubtful; see the notes after them.", "structure": {"cell": {"a": 5.16, "b": 7.083, "c": 5.37, "beta": 112.34}, "sites": [["Cu", "2a", 0, 0, 0], ["Au", "2d", 0, 0.5, 0.5], ["Zn", "8j", 0.2472, 0.3093, 0.2333]], "relaxed_in": "r²SCAN", "starting_structure": "a calculated one from the Alexandria database"}, "values": {"sites": {"Cu": {"Vzz_1e21_V_per_m2": 1.9, "asymmetry": 0.51, "isotope": "63Cu", "quadrupole_coupling_size_MHz": 10.1, "highest_NQR_line_MHz": 5.27}, "Au": {"Vzz_1e21_V_per_m2": 16.5, "asymmetry": 0.28, "Vzz_axis": "towards a neighbouring Cu", "isotope": "197Au", "quadrupole_coupling_size_MHz": 218, "highest_NQR_line_MHz": 110}, "Zn": {"Vzz_1e21_V_per_m2": 4.1, "asymmetry": 0.16, "isotope": "67Zn", "quadrupole_coupling_size_MHz": 12.1, "highest_NQR_line_MHz": 3.61}}}, "ground_state": {"method": "r²SCAN", "program": "dft", "energy_above_hull_meV_per_atom": 80, "magnetic_order": "none"}, "notes_on_the_results": {"notes": ["By Löwdin's projections in the DFT code, Au's d orbitals hold 9.78 electrons, and dxy + dx²−y² − (dxz + dyz)/2 − dz² is −0.04, with z along the axis of Vzz. These counts move charge from anions to cations, so they compare only between sites with like neighbours, and to about 0.03 electron. A positive imbalance makes Vzz more positive, but uneven p orbitals, which aren't counted, often outweigh it.", "The gradient at Au is less sure than the known error says. Those of linear gold(I) were 11 to 38% too small, and those of square-planar gold(III) up to 1.9 mm/s off, most of all where the measured one is near zero.", "At Cu and Zn, a coarser mesh of k-points may change the gradient by up to a quarter, or by 0.04 × 10²¹ V/m² where it is small."]}, "run_times": {"this_property": ["r²SCAN single point with electric field gradients (6 atoms, 5,054 k-points): 19 s on 16 vCPUs (Intel Xeon).", "r²SCAN single point with electric field gradients on a coarser k-mesh as a check (6 atoms, 2,352 k-points): 76 s on 4 vCPUs (Intel Xeon).", "r²SCAN single point (6 atoms, 1,089 k-points): 48 s on 4 vCPUs (AMD EPYC).", "Together these used 13 vCPU-minutes."]}}